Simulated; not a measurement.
{"series": "Al(hfac)Cl* → Al(hfac)* + Cl* (hfac is hexafluoroacetylacetonate, C5HO2F6), on the clean faces of conductors", "what_changes": "the face", "about": "These values are gathered from the members' own records, and the series may have further members that aren't given here. A pair of members is compared in the methods that have both. The methods disagree on it if two put it in opposite orders, each by more than any stated margin, and it's otherwise too close to tell if one is within that margin. Signs are counted likewise. A percentage is null where the mean size is within the margin. Agreement between methods doesn't show that they're right.", "quantities": [{"quantity": "the reaction's energy, in eV", "methods_and_checks": ["Plane-wave PAW DFT. rev-vdW-DF2 made the structures and vibrations, from starts that learned potentials proposed, and r²SCAN+rVV10, optB88-vdW and RPBE are single points on those structures. optB88-vdW is close kin to rev-vdW-DF2, so their agreement shows little, and RPBE has no dispersion, so it binds large fragments too weakly. A star marks what is adsorbed. Each fragment is alone in its cell on a clean face, where a film that grows is crowded and rough. Energies are electronic, with no zero-point energy unless they say so. Against 9 binding energies of H, O and small molecules on Ru, Rh and Ir, derived from measurements, the mean absolute error was 0.33 eV (29% of the mean size) in rev-vdW-DF2, 0.49 (43%) in r²SCAN+rVV10, 0.33 (29%) in optB88-vdW and 0.29 (25%) in RPBE. In rev-vdW-DF2, all of them were too strong. RPBE's error is mostly that of NH₃ and two alkanes, which it binds too weakly or not at all. In rev-vdW-DF2, 7 differences between them of over 0.2 eV (0.61 on average) were 25% off, and 100% had the right sign. So rev-vdW-DF2 missed our pass mark (0.2 eV and 25%, with differences under 50% off and 85% right in sign). Trends between faces are barely tested. No measured case had a halogen, a precursor or a large ligand, or was on Mo or a compound. In all 26 whole reactions that were checked against tabulated enthalpies (of metal halides, carbonyls and RuO₄), all four methods put the way from the gaseous precursor to the film too far uphill, by a mean 1.6 to 1.9 eV a molecule (47% to 57% of the mean size). Their spread doesn't show this error, and how it's shared among the steps is unknown."], "members": [{"member": "η₂-CuAl(001)", "rev-vdW-DF2": 0.51, "r²SCAN+rVV10": 0.73, "optB88-vdW": 0.5, "RPBE": 0.52}, {"member": "θ-CuAl₂(001)", "rev-vdW-DF2": 0.71, "r²SCAN+rVV10": 0.77, "optB88-vdW": 0.75, "RPBE": 0.81}, {"member": "θ-CuAl₂(101)", "rev-vdW-DF2": 0.38, "r²SCAN+rVV10": 0.26, "optB88-vdW": 0.5, "RPBE": 0.29}], "agreement": {"margin": 0.05, "all methods but RPBE": {"on_each_member's_sign": {"agree": 3, "disagree": 0}, "on_each_pair's_order": {"agree": 1, "disagree": 0, "too_close_to_tell": 2}}, "all methods": {"on_each_member's_sign": {"agree": 3, "disagree": 0}, "on_each_pair's_order": {"agree": 1, "disagree": 0, "too_close_to_tell": 2}}, "r²SCAN+rVV10 against rev-vdW-DF2": {"on_each_member's_sign": {"agree": 3, "disagree": 0}, "on_each_pair's_order": {"agree": 2, "disagree": 0, "too_close_to_tell": 1}, "mean_difference": 0.0533, "mean_absolute_difference_as_percent_of_the_mean_size": 25.0, "mean_absolute_difference_in_changes_between_members_as_percent_of_their_mean_size": 103.0}, "optB88-vdW against rev-vdW-DF2": {"on_each_member's_sign": {"agree": 3, "disagree": 0}, "on_each_pair's_order": {"agree": 2, "disagree": 0, "too_close_to_tell": 1}, "mean_difference": 0.05, "mean_absolute_difference_as_percent_of_the_mean_size": 10.6, "mean_absolute_difference_in_changes_between_members_as_percent_of_their_mean_size": 39.4}, "RPBE against rev-vdW-DF2": {"on_each_member's_sign": {"agree": 3, "disagree": 0}, "on_each_pair's_order": {"agree": 3, "disagree": 0}, "mean_difference": 0.00667, "mean_absolute_difference_as_percent_of_the_mean_size": 12.5, "mean_absolute_difference_in_changes_between_members_as_percent_of_their_mean_size": 57.6}}}, {"quantity": "the barrier, as the rise from the reactants to the highest of them, the top and the products, in eV", "methods_and_checks": ["Plane-wave PAW DFT. rev-vdW-DF2 made the structures and vibrations, from starts that learned potentials proposed, and r²SCAN+rVV10, optB88-vdW and RPBE are single points on those structures. optB88-vdW is close kin to rev-vdW-DF2, so their agreement shows little, and RPBE has no dispersion, so it binds large fragments too weakly. A star marks what is adsorbed. Each fragment is alone in its cell on a clean face, where a film that grows is crowded and rough. Energies are electronic, with no zero-point energy unless they say so. Against 15 barriers of small molecules on Ru, Rh, Ir and NiAl, derived from measurements (three are those of functionals that match molecular beams, one of them RPBE), the mean absolute error was 0.41 eV (46% of the mean size) in rev-vdW-DF2, 0.50 (55%) in r²SCAN+rVV10, 0.35 (39%) in optB88-vdW and 0.16 (18%) in RPBE. On average rev-vdW-DF2 put the 7 from the gas 0.56 eV (77%) too low, the 5 splittings on the surface 0.29 eV (31%) too low and the 3 recombinations 0.28 eV (22%) too high. In rev-vdW-DF2, 29 differences between them of over 0.2 eV (0.87 on average) were 58% off, and 86% had the right sign. So rev-vdW-DF2 missed our pass mark (0.2 eV and 25%, with differences under 50% off and 85% right in sign). RPBE met it. Trends between faces are barely tested. No measured case had a halogen, a precursor or a large ligand, or was on Mo or a silicide. In all 26 whole reactions that were checked against tabulated enthalpies (of metal halides, carbonyls and RuO₄), all four methods put the way from the gaseous precursor to the film too far uphill, by a mean 1.6 to 1.9 eV a molecule (47% to 57% of the mean size). Their spread doesn't show this error, and how it's shared among the steps is unknown."], "members": [{"member": "η₂-CuAl(001)", "rev-vdW-DF2": 0.63, "r²SCAN+rVV10": 0.91, "optB88-vdW": 0.62, "RPBE": 0.8}, {"member": "θ-CuAl₂(001)", "rev-vdW-DF2": 0.8, "r²SCAN+rVV10": 1.09, "optB88-vdW": 0.78, "RPBE": 0.81}, {"member": "θ-CuAl₂(101)", "rev-vdW-DF2": 0.57, "r²SCAN+rVV10": 0.52, "optB88-vdW": 0.61, "RPBE": 0.48}], "agreement": {"margin": 0.05, "all methods but RPBE": {"on_each_member's_sign": {"agree": 3, "disagree": 0}, "on_each_pair's_order": {"agree": 2, "disagree": 0, "too_close_to_tell": 1}}, "all methods": {"on_each_member's_sign": {"agree": 3, "disagree": 0}, "on_each_pair's_order": {"agree": 1, "disagree": 0, "too_close_to_tell": 2}}, "r²SCAN+rVV10 against rev-vdW-DF2": {"on_each_member's_sign": {"agree": 3, "disagree": 0}, "on_each_pair's_order": {"agree": 3, "disagree": 0}, "mean_difference": 0.173, "mean_absolute_difference_as_percent_of_the_mean_size": 31.0, "mean_absolute_difference_in_changes_between_members_as_percent_of_their_mean_size": 147.8}, "optB88-vdW against rev-vdW-DF2": {"on_each_member's_sign": {"agree": 3, "disagree": 0}, "on_each_pair's_order": {"agree": 2, "disagree": 0, "too_close_to_tell": 1}, "mean_difference": 0.00333, "mean_absolute_difference_as_percent_of_the_mean_size": 3.5, "mean_absolute_difference_in_changes_between_members_as_percent_of_their_mean_size": 26.1}, "RPBE against rev-vdW-DF2": {"on_each_member's_sign": {"agree": 3, "disagree": 0}, "on_each_pair's_order": {"agree": 2, "disagree": 0, "too_close_to_tell": 1}, "mean_difference": 0.03, "mean_absolute_difference_as_percent_of_the_mean_size": 13.5, "mean_absolute_difference_in_changes_between_members_as_percent_of_their_mean_size": 113.0}}}]}